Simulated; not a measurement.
{"series": "The ions of RuFₙ(CO)2, in the gas", "what_changes": "the number of F ligands, n", "about": "These values are gathered from the members' own records, and the series may have further members that aren't given here. A pair of members is compared in the methods that have both. The methods disagree on it if two put it in opposite orders, each by more than any stated margin, and it's otherwise too close to tell if one is within that margin. Signs are counted likewise. A percentage is null where the mean size is within the margin. Agreement between methods doesn't show that they're right.", "quantities": [{"quantity": "the vertical ionisation energy, in eV", "methods_and_checks": ["Single points in PySCF, in a triple-zeta basis with diffuse functions (quadruple zeta for CCSD(T)), on ωB97X-D3(BJ) structures, with a shared spin–orbit shift and, unless the value is vertical, zero-point energy. A member may never have been made. The check that follows covers only the members that are marked as within it. On 24 measured vertical ionisation energies of transition metals' compounds (d⁰ and d¹⁰ halides and oxides, metallocenes and two carbonyls), ωB97M-V is off by a mean of 0.22 eV (2.3%), which passes the limit of 5% that was set beforehand, as do its trends."], "members": [{"member": "Ru(CO)2", "ωB97M-V": 7.45, "PBE0-D3(BJ)": 7.56, "r²SCAN-D4": 7.63, "B2GP-PLYP-D3(BJ)": 7.89, "CCSD(T)": 7.74}, {"member": "RuF(CO)2", "ωB97M-V": 9.77, "PBE0-D3(BJ)": 9.85, "r²SCAN-D4": 9.85, "B2GP-PLYP-D3(BJ)": 10.08, "CCSD(T)": 9.92}, {"member": "RuF2(CO)2", "note": "The triplet of RuF2(CO)2 lies too close to its singlet to be sure of its spin.", "ωB97M-V": 10.08, "PBE0-D3(BJ)": 10.04, "r²SCAN-D4": 9.88, "B2GP-PLYP-D3(BJ)": 10.2, "CCSD(T)": 10.19}], "agreement": {"margin": 0.05, "all methods": {"on_each_member's_sign": {"agree": 3, "disagree": 0}, "on_each_pair's_order": {"agree": 2, "disagree": 0, "too_close_to_tell": 1}}, "PBE0-D3(BJ) against ωB97M-V": {"on_each_member's_sign": {"agree": 3, "disagree": 0}, "on_each_pair's_order": {"agree": 3, "disagree": 0}, "mean_difference": 0.05, "mean_absolute_difference_as_percent_of_the_mean_size": 0.8, "mean_absolute_difference_in_changes_between_members_as_percent_of_their_mean_size": 5.7}, "r²SCAN-D4 against ωB97M-V": {"on_each_member's_sign": {"agree": 3, "disagree": 0}, "on_each_pair's_order": {"agree": 2, "disagree": 0, "too_close_to_tell": 1}, "mean_difference": 0.02, "mean_absolute_difference_as_percent_of_the_mean_size": 1.7, "mean_absolute_difference_in_changes_between_members_as_percent_of_their_mean_size": 14.4}, "B2GP-PLYP-D3(BJ) against ωB97M-V": {"on_each_member's_sign": {"agree": 3, "disagree": 0}, "on_each_pair's_order": {"agree": 3, "disagree": 0}, "mean_difference": 0.29, "mean_absolute_difference_as_percent_of_the_mean_size": 3.2, "mean_absolute_difference_in_changes_between_members_as_percent_of_their_mean_size": 12.2}, "CCSD(T) against ωB97M-V": {"on_each_member's_sign": {"agree": 3, "disagree": 0}, "on_each_pair's_order": {"agree": 3, "disagree": 0}, "mean_difference": 0.183, "mean_absolute_difference_as_percent_of_the_mean_size": 2.0, "mean_absolute_difference_in_changes_between_members_as_percent_of_their_mean_size": 6.8}}}, {"quantity": "the adiabatic ionisation energy, in eV", "methods_and_checks": ["Single points in PySCF, in a triple-zeta basis with diffuse functions (quadruple zeta for CCSD(T)), on ωB97X-D3(BJ) structures, with a shared spin–orbit shift and, unless the value is vertical, zero-point energy. A member may never have been made. Each ion has the lowest form that any start reached. Other isomers weren't searched for, and may lie lower. The check that follows covers only the members that are marked as within it. On 23 measured adiabatic ionisation energies of transition metals' compounds (small oxides, carbonyls, Cp compounds and three monofluorides), ωB97M-V is off by a mean of 0.22 eV (2.9%), which passes the limit of 5% that was set beforehand, as do its trends."], "members": [{"member": "Ru(CO)2", "note": "ωB97M-V is 0.42 eV from CCSD(T) for this value, so the main value is unsure.", "ωB97M-V": 7.21, "PBE0-D3(BJ)": 7.44, "r²SCAN-D4": 7.6, "B2GP-PLYP-D3(BJ)": 7.82, "CCSD(T)": 7.63}, {"member": "RuF(CO)2", "note": "The triplet of RuF(CO)2⁺ lies too close to its singlet to be sure of its spin.", "ωB97M-V": 8.96, "PBE0-D3(BJ)": 9.22, "r²SCAN-D4": 9.28, "B2GP-PLYP-D3(BJ)": 9.38, "CCSD(T)": 9.22}, {"member": "RuF2(CO)2", "note": "The triplet of RuF2(CO)2 lies too close to its singlet to be sure of its spin.", "ωB97M-V": 8.9, "PBE0-D3(BJ)": 9.15, "r²SCAN-D4": 9.36, "B2GP-PLYP-D3(BJ)": 9.26, "CCSD(T)": 9.1}], "agreement": {"margin": 0.05, "all methods": {"on_each_member's_sign": {"agree": 3, "disagree": 0}, "on_each_pair's_order": {"agree": 2, "disagree": 1}}, "PBE0-D3(BJ) against ωB97M-V": {"on_each_member's_sign": {"agree": 3, "disagree": 0}, "on_each_pair's_order": {"agree": 3, "disagree": 0}, "mean_difference": 0.247, "mean_absolute_difference_as_percent_of_the_mean_size": 3.0, "mean_absolute_difference_in_changes_between_members_as_percent_of_their_mean_size": 1.7}, "r²SCAN-D4 against ωB97M-V": {"on_each_member's_sign": {"agree": 3, "disagree": 0}, "on_each_pair's_order": {"agree": 2, "disagree": 1}, "mean_difference": 0.39, "mean_absolute_difference_as_percent_of_the_mean_size": 4.7, "mean_absolute_difference_in_changes_between_members_as_percent_of_their_mean_size": 8.0}, "B2GP-PLYP-D3(BJ) against ωB97M-V": {"on_each_member's_sign": {"agree": 3, "disagree": 0}, "on_each_pair's_order": {"agree": 3, "disagree": 0}, "mean_difference": 0.463, "mean_absolute_difference_as_percent_of_the_mean_size": 5.5, "mean_absolute_difference_in_changes_between_members_as_percent_of_their_mean_size": 14.3}, "CCSD(T) against ωB97M-V": {"on_each_member's_sign": {"agree": 3, "disagree": 0}, "on_each_pair's_order": {"agree": 3, "disagree": 0}, "mean_difference": 0.293, "mean_absolute_difference_as_percent_of_the_mean_size": 3.5, "mean_absolute_difference_in_changes_between_members_as_percent_of_their_mean_size": 12.6}}}, {"quantity": "the adiabatic electron affinity, in eV", "methods_and_checks": ["Single points in PySCF, in a triple-zeta basis with diffuse functions (quadruple zeta for CCSD(T)), on ωB97X-D3(BJ) structures, with a shared spin–orbit shift and, unless the value is vertical, zero-point energy. A member may never have been made. Each ion has the lowest form that any start reached. Other isomers weren't searched for, and may lie lower. The check that follows covers only the members that are marked as within it. On 36 measured adiabatic electron affinities of transition metals' compounds (mostly oxides and carbonyls, with only two halides), ωB97M-V is off by a mean of 0.20 eV (9.8%), which passes the limit of 12% that was set beforehand, as do its trends."], "members": [{"member": "Ru(CO)2", "ωB97M-V": 1.18, "PBE0-D3(BJ)": 1.37, "r²SCAN-D4": 1.5, "B2GP-PLYP-D3(BJ)": 1.38, "CCSD(T)": 1.32}, {"member": "RuF(CO)2", "note": "ωB97M-V is 0.40 eV from CCSD(T) for this value, so the main value is unsure.", "ωB97M-V": 2.37, "PBE0-D3(BJ)": 2.46, "r²SCAN-D4": 2.54, "B2GP-PLYP-D3(BJ)": 2.99, "CCSD(T)": 2.77}, {"member": "RuF2(CO)2", "note": "The triplet of RuF2(CO)2 lies too close to its singlet to be sure of its spin.", "ωB97M-V": 3.24, "PBE0-D3(BJ)": 3.29, "r²SCAN-D4": 3.29, "B2GP-PLYP-D3(BJ)": 3.5, "CCSD(T)": 3.39}], "agreement": {"margin": 0.05, "all methods": {"on_each_member's_sign": {"agree": 3, "disagree": 0}, "on_each_pair's_order": {"agree": 3, "disagree": 0}}, "PBE0-D3(BJ) against ωB97M-V": {"on_each_member's_sign": {"agree": 3, "disagree": 0}, "on_each_pair's_order": {"agree": 3, "disagree": 0}, "mean_difference": 0.11, "mean_absolute_difference_as_percent_of_the_mean_size": 4.9, "mean_absolute_difference_in_changes_between_members_as_percent_of_their_mean_size": 6.8}, "r²SCAN-D4 against ωB97M-V": {"on_each_member's_sign": {"agree": 3, "disagree": 0}, "on_each_pair's_order": {"agree": 3, "disagree": 0}, "mean_difference": 0.18, "mean_absolute_difference_as_percent_of_the_mean_size": 8.0, "mean_absolute_difference_in_changes_between_members_as_percent_of_their_mean_size": 13.1}, "B2GP-PLYP-D3(BJ) against ωB97M-V": {"on_each_member's_sign": {"agree": 3, "disagree": 0}, "on_each_pair's_order": {"agree": 3, "disagree": 0}, "mean_difference": 0.36, "mean_absolute_difference_as_percent_of_the_mean_size": 15.9, "mean_absolute_difference_in_changes_between_members_as_percent_of_their_mean_size": 20.4}, "CCSD(T) against ωB97M-V": {"on_each_member's_sign": {"agree": 3, "disagree": 0}, "on_each_pair's_order": {"agree": 3, "disagree": 0}, "mean_difference": 0.23, "mean_absolute_difference_as_percent_of_the_mean_size": 10.2, "mean_absolute_difference_in_changes_between_members_as_percent_of_their_mean_size": 12.6}}}, {"quantity": "the peak of the total cross section for ionisation by electrons, in Å²", "methods_and_checks": ["The binary-encounter-Bethe (BEB) model, on PySCF's Hartree–Fock orbitals with its threshold moved to DFT's ionisation energy, or on G₀W₀'s levels from ωB97X-D3(BJ). Both have core potentials beyond Ne. On 1 measured peak cross section of a transition metal's compound, BEB on Hartree–Fock's levels is off by 0.30 Å² (2.0%), but that is too few to judge."], "members": [{"member": "Ru(CO)2", "BEB on Hartree–Fock's levels": 11.6, "BEB on G₀W₀'s levels": 13.5}, {"member": "RuF(CO)2", "BEB on Hartree–Fock's levels": 10.4, "BEB on G₀W₀'s levels": 12.6}, {"member": "RuF2(CO)2", "note": "The triplet of RuF2(CO)2 lies too close to its singlet to be sure of its spin.", "BEB on Hartree–Fock's levels": 11.0, "BEB on G₀W₀'s levels": 13.4}], "agreement": {"BEB on G₀W₀'s levels against BEB on Hartree–Fock's levels": {"on_each_member's_sign": {"agree": 3, "disagree": 0}, "on_each_pair's_order": {"agree": 3, "disagree": 0}, "mean_difference": 2.17, "mean_absolute_difference_as_percent_of_the_mean_size": 19.7, "mean_absolute_difference_in_changes_between_members_as_percent_of_their_mean_size": 41.7}}}, {"quantity": "the mean static electronic polarisability, in Å³", "methods_and_checks": ["ωB97M-V without its VV10 term, in PySCF, with all electrons in x2c-TZVPPall and diffuse functions. The polarisability is the electronic part alone, from the dipole in small static fields. The check that follows covers only the members that are marked as within it. On 16 measured polarisabilities (of hydrides, halides, three metallocenes and OsO4), ωB97M-V is off by a mean of 0.31 Å³ (3.6%), which passes the limit of 6% that was set beforehand, as do its trends."], "members": [{"member": "Ru(CO)2", "ωB97M-V": 10.3}, {"member": "RuF(CO)2", "ωB97M-V": 9.25}, {"member": "RuF2(CO)2", "note": "The triplet of RuF2(CO)2 lies too close to its singlet to be sure of its spin.", "ωB97M-V": 9.08}]}]}